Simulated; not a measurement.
{"film": "amorphous In–Ga–Zn oxide (In:Ga:Zn = 1:1:2)", "defect": "one added H", "method": "Plane-wave PAW DFT in VASP 6.6.1, with the potentials In_d, Ga_d_GW, Zn, O and H, at 450 eV, in a periodic amorphous cell of about 72 metal atoms, made self-consistent at the one k-point (¼, ¼, ¼). Each run begins with a rough one in PBEsol, which in a charged cell gives a BRMIX warning, as it starts from neutral atoms. Every run is a single point at a structure that r²SCAN relaxed in our DFT code, in a cell that a learned potential had quenched. A defect's structure is a minimum from a search about one site. It needn't be the lowest there, nor its charge the stable one. The cell has one defect for about 100 O, and a uniform background cancels any charge. Its O are matched to the perfect film's by the least movement, which also names any vacant site, and a distance from the defect is from the nearest of that site and its H. The O K edge is the absorption of X-rays by one O's 1s electron, in the dipole approximation, as the mean of three polarisations. The cell is made self-consistent, without spin, with a whole 1s electron or half of one taken from that O and from the cell, in the meta-GGA r²SCAN or LAK. With that density held, the empty levels are found at four special k-points. A line's energy is its level, plus the cost in total energy of the whole hole in the same functional, plus one constant for each method, which puts crystalline ZnO's highest peak at 537.6 eV, the median of seven published spectra, which span 1.1 eV. Lines are Gaussians, 1 eV wide at half height, and there are no vibrations or excitations of a second electron. Everything is for 528 to 548 eV. The edge is where the cross-section first reaches 0.25 Mb, the mean energy is weighted by it, and a peak is a maximum that stands out by 3% of the highest. An initial-state shift is the depth of r²SCAN's 1s level with no hole, less the mean in the perfect cell. For that, the levels of the half of the atoms that lie furthest from the defect are aligned with the perfect cell's. The O is the hydroxyl's, or at a vacancy the one within 4 Å whose level the vacancy changes most, up or down. It's compared with the O at the same site of the perfect film. A film's spectrum would be the mean over all its O. The initial-state shifts aren't corrected for the charged defect's periodic images or background. In, Ga and Zn count as bonded to O within 2.65, 2.35 and 2.5 Å, and to H within 2.45, 2.2 and 2.25, and H to O within 1.3.", "film's_making": "The film is modelled by 8 cubic, periodic and stoichiometric cells of 162 atoms, with no surface and no hydrogen of their own. A learned potential cooled each from a melt, at 30 K/ps from 1,900 to 700 K, at no pressure. Most compositions were cooled more slowly, but those like this one then tend to crystallise. r²SCAN relaxed the cells to zero pressure, though a cube keeps a shear stress of about 1 GPa, and aged them: it put a vacancy (neutral, and +2) or a proton at each O, or a hydride beside each metal atom, relaxed, undid that and relaxed again, and kept any form that was over 0.04 eV lower with no O–O or metal–metal bond. A wider search can still find lower ones. A sputtered or ALD film isn't made so, and its structure may differ.", "known_errors": "At three sites in r²SCAN with a whole hole, a 3×3×3 mesh in place of the four k-points changed the cross-section by 1% on average, and moved the edge and peaks by at most 0.1 eV, though a faint peak can come or go. No larger cell was tried, and no second code has repeated a spectrum.", "lab_check": "Six measured peaks of crystalline β-Ga₂O₃, In₂O₃ and Mg(OH)₂ were compared with our nearest ones. On the scale that we had fixed beforehand, from the highest peaks of ZnO and MgO, r²SCAN's with a whole hole were 1.0 eV off on average, or 30% of the peaks' spacing, which misses our bar of 15%. That matched different peaks of MgO, so after seeing the spectra we set the scale here on ZnO alone. On it the miss is 0.5 eV (15%) with a whole hole in either functional, which is no fresh test. Half a hole does as well on the oxides, but gives no separate first peak in the hydroxide. The heights weren't checked, and we found no measured spectrum of a film like these or of a defect.", "series": "O K edges: added H atoms in amorphous In–Ga–Zn oxide (In:Ga:Zn = 1:1:2)", "cell": {"name": "cell 4, site 83", "atoms_with_no_defect": "In18 Ga18 Zn36 O90", "side_Å": 12.73, "film's_density_g/cm³": 5.67}, "charge": "+1", "hydrogen_is": "a hydroxyl", "atoms_within_4_Å_of_the_defect_or_described_below,_by_their_numbers_in_this_cell,_xyz_in_Å": "H 162: 0.00 0.00 0.00; O 88: 0.55 -0.02 -0.80; Ga 23: 1.92 -1.34 -0.61; Zn 64: 0.79 1.82 -1.54; O 75: -0.71 1.42 2.06; O 151: -2.34 1.37 -0.64; O 80: 2.07 -1.64 1.16; Ga 33: -2.29 1.89 1.10; O 78: -1.39 -2.97 -0.39; In 10: -0.55 -2.43 -2.17; O 119: 1.38 -2.83 -1.55; In 9: 1.15 2.01 2.70; O 83: -2.07 -0.93 -2.75; Ga 25: -3.22 0.09 -1.65; O 105: 2.31 2.60 1.14; O 93: -0.10 1.53 -3.39; O 131: -2.78 -1.76 1.87; Zn 46: 2.99 -0.51 2.35; O 132: 3.47 -0.92 -1.43; O 92: 0.38 3.71 -1.27; Ga 21: -3.05 -2.53 0.22; O 112: 2.69 1.98 -2.18", "O": "atom 88", "is": "a hydroxyl's O", "neighbours_(and_how_many_O_each_metal_has)": "Ga at 1.91 Å (4 O), Zn at 2.00 Å (4 O); H at 0.968 Å", "from_the_defect_Å": 0.97, "in_the_perfect_film": "Ga at 1.82 Å (4 O), Zn at 1.93 Å (4 O), In at 2.29 Å (6 O)", "moved_from_there_Å": 0.46, "initial-state_shift_in_r²SCAN_eV": 1.44, "of_which_the_change_from_the_perfect_film_eV": 1.82, "absorption_in_the_perfect_film": {"cross-section_in_Mb_at_every_0.5_eV_from_528_eV": {"r²SCAN, whole hole": "0.00 0.00 0.00 0.00 0.00 0.02 0.08 0.19 0.32 0.50 0.79 1.01 1.06 1.03 0.93 0.82 0.81 0.81 0.71 0.65 0.61 0.56 0.53 0.51 0.50 0.50 0.48 0.44 0.41 0.38 0.35 0.34 0.30 0.30 0.35 0.39 0.38 0.36 0.33 0.31 0.33", "r²SCAN, half a hole": "0.00 0.00 0.00 0.00 0.02 0.06 0.12 0.18 0.25 0.41 0.63 0.85 1.02 1.08 1.06 1.01 1.02 1.00 0.93 0.89 0.82 0.71 0.67 0.67 0.65 0.64 0.60 0.57 0.55 0.48 0.43 0.38 0.35 0.38 0.44 0.45 0.43 0.39 0.36 0.36 0.38", "LAK, whole hole": "0.00 0.00 0.00 0.00 0.01 0.03 0.10 0.23 0.36 0.54 0.81 0.99 1.02 1.01 0.90 0.79 0.78 0.77 0.68 0.63 0.57 0.53 0.52 0.49 0.47 0.48 0.47 0.42 0.38 0.36 0.35 0.34 0.31 0.31 0.35 0.38 0.36 0.34 0.31 0.30 0.32"}, "peaks_in_eV_(and_Mb)": {"r²SCAN, whole hole": "533.9 (1.06), 545.6 (0.40)", "r²SCAN, half a hole": "534.5 (1.08), 545.3 (0.45)", "LAK, whole hole": "534.2 (1.02), 545.5 (0.38)"}, "edge_eV": {"r²SCAN, whole hole": 531.73, "r²SCAN, half a hole": 532.02, "LAK, whole hole": 531.57}, "mean_energy_eV": {"r²SCAN, whole hole": 538.27, "r²SCAN, half a hole": 538.58, "LAK, whole hole": 538.19}}, "absorption_with_the_defect": {"cross-section_in_Mb_at_every_0.5_eV_from_528_eV": {"r²SCAN, whole hole": "0.00 0.00 0.00 0.00 0.00 0.00 0.00 0.00 0.00 0.01 0.05 0.15 0.32 0.50 0.71 1.17 1.68 1.81 1.60 1.20 0.91 0.80 0.73 0.71 0.70 0.62 0.52 0.41 0.36 0.36 0.36 0.36 0.36 0.35 0.36 0.39 0.41 0.40 0.37 0.38 0.43", "r²SCAN, half a hole": "0.00 0.00 0.00 0.00 0.00 0.00 0.00 0.00 0.00 0.01 0.04 0.10 0.18 0.24 0.38 0.59 0.81 1.07 1.36 1.53 1.57 1.35 1.09 1.06 1.07 0.97 0.77 0.59 0.51 0.50 0.50 0.49 0.44 0.42 0.42 0.43 0.45 0.45 0.44 0.48 0.52", "LAK, whole hole": "0.00 0.00 0.00 0.00 0.00 0.00 0.00 0.00 0.00 0.02 0.11 0.23 0.38 0.57 0.80 1.28 1.70 1.63 1.34 1.06 0.86 0.78 0.73 0.72 0.71 0.60 0.50 0.40 0.34 0.34 0.35 0.35 0.34 0.33 0.34 0.38 0.40 0.39 0.37 0.37 0.41"}, "peaks_in_eV_(and_Mb)": {"r²SCAN, whole hole": "536.4 (1.81)", "r²SCAN, half a hole": "537.8 (1.58)", "LAK, whole hole": "536.1 (1.73)"}, "edge_eV": {"r²SCAN, whole hole": 533.81, "r²SCAN, half a hole": 534.55, "LAK, whole hole": 533.58}, "mean_energy_eV": {"r²SCAN, whole hole": 539.21, "r²SCAN, half a hole": 540.04, "LAK, whole hole": 539.1}}, "change_from_the_perfect_film_eV": {"edge": {"r²SCAN, whole hole": 2.08, "r²SCAN, half a hole": 2.54, "LAK, whole hole": 2.01}, "mean energy": {"r²SCAN, whole hole": 0.93, "r²SCAN, half a hole": 1.46, "LAK, whole hole": 0.92}}, "run_times": ["r²SCAN ground state, with core levels and field gradients, in VASP, 2 runs (162 to 163 atoms): 591 to 636 s each on 16 vCPUs (Intel Xeon).", "r²SCAN single point with a core hole, and its absorption at that density, in VASP, 2 runs (162 to 163 atoms): 1,774 to 2,362 s each on 16 vCPUs (Intel Xeon).", "r²SCAN single point with half a core hole, and its absorption at that density, in VASP, 2 runs (162 to 163 atoms): 1,886 to 2,040 s each on 16 vCPUs (AMD EPYC).", "LAK single point with a core hole, and its absorption at that density, in VASP, 2 runs (162 to 163 atoms): 2,134 to 2,451 s each on 16 vCPUs (AMD EPYC, Intel Xeon).", "LAK ground state, with core levels and field gradients, in VASP, 2 runs (162 to 163 atoms): 608 to 774 s each on 16 vCPUs (AMD EPYC)."]}